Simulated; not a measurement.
{"formula": "TlPbPS4", "space_group": "Pnma", "property": "spin–orbit splittings at the band edges", "method": {"name": "r²SCAN with spin–orbit coupling", "program": "dft", "known_error": "In our tests on 11 semiconductors with no atom heavier than tellurium, r²SCAN's split-off energies were typically 5% under the measured ones (in Carrier and Wei, arXiv:cond-mat/0403409), while its gaps are usually too narrow, and its spin splittings have had only one test against measurement (Sakano et al., arXiv:1205.3005)."}, "notes": ["The bands, and so the gap, were made self-consistent with spin–orbit coupling, with no atom moved.", "The crystal has an inversion, which with time reversal keeps every level twofold, so no band's spins are split.", "Coordinates of k are in the reciprocal axes of the conventional cell.", "The remaining notes are on the crystal's structure and ground state.", "The gap in r²SCAN+rVV10 is typically 20 to 30% too narrow, by our tests.", "With spin–orbit coupling a gap in r²SCAN+rVV10 is usually too narrow, so it needn't be nearer the real one than the gap without."], "values": {"r²SCAN_gap_without_the_coupling_eV": 2.3, "r²SCAN_gap_with_the_coupling_eV": 2.09, "valence_top_at": "near k = (0, 0.08, 0)", "conduction_bottom_at": "near k = (0, 0, 0.08)", "valence_spin_splitting_meV": 0, "valence_spin_splitting_coefficient_α_eV_Å": 0, "conduction_spin_splitting_meV": 0, "conduction_spin_splitting_coefficient_α_eV_Å": 0}, "structure": {"cell": {"a": 12.284, "b": 6.571, "c": 8.663}, "sites": [["Tl", "4c", 0.1063, 0.25, 0.1263], ["Pb", "4c", 0.1313, 0.25, 0.6066], ["P", "4c", 0.3468, 0.25, 0.8738], ["S", "4c", 0.432, 0.25, 0.0776], ["S", "4c", 0.4489, 0.25, 0.6873], ["S", "8d", 0.2469, 0.0014, 0.8641]], "relaxed_in": "r²SCAN+rVV10", "starting_structure": "a measured one from the Crystallography Open Database"}, "ground_state": {"method": "r²SCAN+rVV10", "program": "dft", "energy_above_hull_meV_per_atom": 0, "magnetic_order": "none"}, "notes_on_the_results": {"notes": ["Without the coupling, neither edge is a threefold level that lies clear of the other bands, so no split-off energy is given."]}, "run_times": {"this_property": ["r²SCAN single point (28 atoms, 18 k-points): 21 s on 4 vCPUs (AMD EPYC).", "r²SCAN single point (28 atoms, 72 k-points): 15 s on 16 vCPUs (AMD EPYC).", "r²SCAN single point with band energies, 3 runs (28 atoms, 18 k-points): from 10 s (bands at 14 k-points) to 17 s (bands at 36 k-points) on 16 vCPUs (AMD EPYC), summing to 38 s.", "r²SCAN+SOC single point with band energies (28 atoms, 18 k-points, with a search for the band edges over many further k-points): 38 s on 16 vCPUs (AMD EPYC).", "Together these used 26 vCPU-minutes."]}}